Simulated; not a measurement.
{"formula": "TiO2", "space_group": "I4_1/amd", "property": "the electronic and static permittivities, Born charges and optical vibrations at Γ", "method": {"name": "the dielectric response, starting from the crystal as relaxed in BLYP", "program": "our DFT code", "run_in": "BLYP", "as_run": ["Our DFT code calculated the response to a field and the vibrations at Γ by perturbation theory in BLYP, for the relaxed crystal."], "by_quantity": ["birefringence: BLYP, of the electrons alone, at long wavelengths; in size", "refractive index: BLYP, of the electrons alone, at long wavelengths"], "in_general": "Perturbation theory gives the electronic permittivity and, except in most magnets, the Born charges. Where it can't take the ground state's functional, another stands in. Harmonic vibrations give the ions' part. Against measurements, r²SCAN's electronic permittivity was typically 5% off (HSE06's 2%), at worst 31% high or 66% low, and the top frequency 3%. Across 120 crystals, r²SCAN's static permittivity was typically 4% off below 20, and 21% above. Our DFT code gives the electrons' response and force constants. A repeat uses VASP. Our own scripts take slopes where runs give only forces or Berry phases, impose symmetry and sum rules, find the modes, and apply Gonze and Lee's formulas."}, "notes": ["Our DFT code calculated the response to a field and the vibrations at Γ by perturbation theory in BLYP, for the relaxed crystal."], "values": {"electronic_permittivity": 6.7, "static_permittivity": 72.8, "refractive_index": 2.589, "birefringence": 0.098, "lowest_optical_vibration_at_Γ_in_cm⁻¹": 103, "highest_vibration_at_Γ_without_the_longitudinal_shift_in_cm⁻¹": 590, "highest_vibration_at_Γ_with_the_longitudinal_shift_in_cm⁻¹": 796}, "structure": {"origin_choice": 2, "cell": {"a": 3.819, "c": 9.84}, "sites": [["Ti", "4a", 0, 0.75, 0.125], ["O", "8e", 0, 0.25, 0.0805]], "relaxed_in": "BLYP", "starting_structure": "a measured one from the Crystallography Open Database"}, "notes_on_the_results": {"notes": ["Electronic permittivity ε∞, with the ions held: 6.87 in the plane of a and b and 6.37 along c, with a mean of 6.70. Well below the gap and above the vibrations, the mean gives a refractive index of 2.589, and the birefringence is 0.098, with the lower index for a field along c.", "Born charges in e, as means over directions: Ti +6.30, O −3.15 (principal values −5.45, −2.88 and −1.12).", "Static permittivity, with the ions free and the cell held: 91.0 in the plane of a and b and 36.5 along c, with a mean of 72.8. Of the 66.1 that the ions add to the mean, 52.1 comes from the vibration at 196 cm⁻¹ (kinetic energy 60% O and 40% Ti) and 10.0 from that at 281 cm⁻¹ (60% O and 40% Ti). The polar vibrations' mean frequency, weighted by what each adds and taken over inverse squares, is 209 cm⁻¹.", "Optical vibrations at Γ, without the longitudinal shift, in cm⁻¹: 103 (×2), 181 (×2), 196* (×2), 281*, 351, 386* (×2), 474, 485, 507, 590 (×2). Those marked * are infrared-active. The lowest one's kinetic energy is 100% Ti, and the highest one's 100% O. With the field that a long polar wave brings, the highest frequency in any direction is 796 cm⁻¹, and that vibration's kinetic energy is 71% O and 29% Ti."]}, "run_times": {"this_calculation": ["Our DFT code, BLYP DFPT Γ-point phonons, permittivity and Born charges with their ground state (6 atoms, 200 k-points, further k-points of its own for the field's response): 13 s on 4 vCPUs (AMD EPYC).", "Our DFT code, BLYP DFPT Γ-point phonons with their ground state (6 atoms, 864 k-points): 8 s on 16 vCPUs (AMD EPYC).", "Together these used 3.0 vCPU-minutes."]}}